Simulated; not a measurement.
{"formula": "RuAl", "space_group": "Pm-3m", "property": "the elastic constants, and the bulk, shear and Young's moduli", "method": {"name": "small strains, starting from the crystal as relaxed in LDA", "program": "our DFT code", "run_in": "LDA", "as_run": ["Our DFT code strained the relaxed crystal, in LDA."], "in_general": "The cell is strained slightly along each independent direction, its atoms are relaxed, and the elastic constants are read from the stresses, in the ground state's own method and magnetic order. The moduli are Hill's means for a dense polycrystal at 0 K. They say how a perfect crystal gives at first, and nothing of when it yields or breaks. Our DFT code, VASP or ABINIT gives the forces and stresses, and our own scripts fit the constants to them. Outside our DFT code they also relax the atoms, and they correct VASP's stress for its cutoff."}, "notes": ["Our DFT code strained the relaxed crystal, in LDA."], "values": {"bulk_modulus_in_GPa": 234, "shear_modulus_in_GPa": 119, "Young's_modulus_in_GPa": 304}, "structure": {"cell": {"a": 2.954}, "sites": [["Ru", "1a", 0, 0, 0], ["Al", "1b", 0.5, 0.5, 0.5]], "relaxed_in": "LDA", "starting_structure": "a measured one from the Crystallography Open Database"}, "notes_on_the_results": {"notes": ["Elastic constants in GPa (atoms relaxed under strains of about 2%): C₁₁ = 359, C₁₂ = 171, C₄₄ = 139.", "A polycrystal, by Hill's mean: bulk modulus 234 GPa, shear modulus 119 GPa, Young's modulus 304 GPa, Poisson's ratio 0.28."]}, "run_times": {"this_calculation": ["Our DFT code, LDA relaxation in a fixed cell for the elastic constants, 2 runs (2 atoms, 28×28×28 k-mesh, 1 step): 3 to 4 s each on 16 vCPUs (AMD EPYC)."]}}